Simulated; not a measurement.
{"title": "Diffusion of Zr through RhAl, by Al vacancies", "series": ["Guests in RhAl, on the Al site", "Zr in intermetallic compounds, on a host atom's site"], "method": "Plane-wave PAW DFT in our DFT code, in a neutral periodic cell of the ideal crystal, of fixed size, at 0 K, with no zero-point energy or spin–orbit coupling. The learned potential PET-OMat-S 1.0 proposed starting structures, and gives none of the values. r²SCAN relaxed them with quicker settings: a 2×2×2 k-mesh, a smearing of 0.2 eV, coarser grids, larger cores for a host's late metals, and plane waves that fade out around 390 eV. r²SCAN's energies are single points at those structures, on a 8×8×8 mesh (interpolated from a coarser one) with that cutoff at 450 eV and a search for lower electronic and magnetic states, and are extrapolated from a smearing of 0.1 eV to none. PBEsol, RPBE and optB86b-vdW gave single points on the coarse mesh, with spin only where r²SCAN has moments and with those structures stretched to each one's own lattice, and take r²SCAN's correction for the mesh.", "search": "The potential found 9 forms and tried 68 paths between them. r²SCAN then made 9 relaxations, screened the saddles that could matter by single points, and made 2 climbing-image elastic bands, from bent starts. No saddle's vibrations were calculated. The search allows one vacancy, within 5.4 Å of the guest, and at most one host atom on a wrong site, so it leaves out clusters of vacancies. This is diffusion through the perfect lattice, while in a real film grain boundaries are often much faster.", "definitions": "The migration barrier is the highest saddle of the lowest path found on which the guest can travel without end, over the defect's lowest form. The pair has to travel as a whole, so the vacancy must also get round the guest, or leave it and come back. A binding energy is positive where the two attract. The activation energies are the highest saddle over the lone guest on its site, with and without the cost of making the vacancy, and hold at low temperature while few guests are paired. But where a vacancy costs less than the binding energy, most guests on these sites are paired in equilibrium, so the one with equilibrium vacancies counts from the pair, and equals the migration barrier. Clusters aren't allowed for. A guest that prefers another sort of site has to pay that difference too. A removed host atom goes to a reservoir at either of two limits. Each is where the host meets that pure element (face-centred cubic Rh; face-centred cubic Al) or, if that comes first, where the other element's vacancies cost nothing. Each method has its own limits, which are named as in r²SCAN. These are outer bounds, which ignore antisites, the host's other compounds and any that the guest would form. A relaxation volume is by how much the defect would swell a free crystal, and directions are on the conventional cell's three axes.", "known_errors": "Against measurements, the main method's activation energies with equilibrium vacancies, taken at a pure element's chemical potential or midway between the two and not at these records' narrower limits, were 51% off on average (2.25 eV, and at worst 101% too high, for Mo in MoSi₂) for 10 cases in TiC, ZrC, NbC, NiAl, MoSi₂, TiSi₂, CoSi₂ and TiN, and 9 were too high. That misses our mark for the values. The other functionals erred alike. The cell's size and the search's limits explain a part. The rest, which wasn't tested, is probably that real samples are off stoichiometry, and diffuse by clusters of defects or along boundaries. So diffusion in a real film may be many decades faster. The barrier wasn't checked apart from the other terms. In tests, a final mesh 1.6 times as dense moved 9 barriers by 0.01 eV on average (0.4% of their size, and 0.03 eV at most), and 21 vacancies' formation energies by 0.03 eV on average (1.4% of their size, and 0.13 eV at most). Cells of twice the size moved 14 barriers by 0.09 eV on average (3.0% of their size, and 0.39 eV at most), and 12 vacancies' formation energies by 0.07 eV on average (2.3% of their size, and 0.29 eV at most). VASP in our DFT code's place moved 7 barriers by 0.01 eV on average (0.3% of their size, and 0.02 eV at most), and 4 vacancies' formation energies by 0.01 eV on average (0.3% of their size, and 0.02 eV at most). The search can miss a lower path or form. Of 53 routes that a test searched again, twice as hard and with other potentials, 4 ended with a saddle or a resting form over 0.1 eV lower, and 2 with one that much higher, by up to 23% of the barrier. Binding energies are less sure in proportion. The denser mesh moved 7 of them by 0.03 eV on average (9% of their size, and 0.06 eV at most), and the larger cells moved 10 by 0.04 eV (10%, and 0.14 eV at most).", "host": {"name": "RhAl", "structure": "CsCl type", "space_group": "Pm-3m (221)", "r²SCAN lattice constants, Å": [2.979, 2.979, 2.979], "r²SCAN bulk modulus, GPa": 213, "supercell": "108 sites, at least 12.64 Å from their images", "formation energy, eV per atom": {"r²SCAN": -1.16, "PBEsol": -1.09, "RPBE": -1.06, "optB86b-vdW": -1.07}, "r²SCAN mean Bader charges, e": {"Rh": -2.15, "Al": 2.15}, "r²SCAN chemical potentials, in eV from the pure elements'": {"Rh-rich (where Al vacancies cost nothing)": {"Rh": -0.2, "Al": -2.13}, "Al-rich (where Rh vacancies cost nothing)": {"Rh": -1.98, "Al": -0.34}}}, "values": {"migration barrier, eV": {"r²SCAN": 2.4, "PBEsol": 2.39, "RPBE": 2.19, "optB86b-vdW": 2.31}, "vacancy's formation energy, eV": {"against pure Al": {"r²SCAN": 2.13, "PBEsol": 2.22, "RPBE": 1.89, "optB86b-vdW": 2.02}, "Rh-rich (where Al vacancies cost nothing)": {"r²SCAN": 0.0, "PBEsol": 0.05, "RPBE": 0.0, "optB86b-vdW": 0.0}, "Al-rich (where Rh vacancies cost nothing)": {"r²SCAN": 1.78, "PBEsol": 1.98, "RPBE": 1.59, "optB86b-vdW": 1.73}}, "activation energy with equilibrium vacancies, eV": {"Rh-rich (where Al vacancies cost nothing)": {"r²SCAN": 2.4, "PBEsol": 2.39, "RPBE": 2.19, "optB86b-vdW": 2.31}, "Al-rich (where Rh vacancies cost nothing)": {"r²SCAN": 4.04, "PBEsol": 4.23, "RPBE": 3.66, "optB86b-vdW": 3.91}}, "binding energy of the lowest pair, eV": {"r²SCAN": 0.14, "PBEsol": 0.14, "RPBE": 0.12, "optB86b-vdW": 0.13}, "activation energy at a fixed concentration of vacancies, eV": {"r²SCAN": 2.26, "PBEsol": 2.24, "RPBE": 2.07, "optB86b-vdW": 2.18}, "r²SCAN binding energy of a pair 5.16 Å apart, eV": 0.14, "the path's highest hop that moves the guest": {"in which": "the guest moves 2.76 Å", "its top over the lowest pair, eV": {"r²SCAN": 2.4, "PBEsol": 2.39, "RPBE": 2.19, "optB86b-vdW": 2.31}}, "directions": "That barrier is for travel in all three dimensions.", "agreement": "r²SCAN, PBEsol, RPBE and optB86b-vdW put the migration barrier from 2.19 to 2.40 eV, a spread of 9% of r²SCAN's value."}, "rates": {"about": "Each is log₁₀ of a rate in s⁻¹, as ν exp(−E/kT) with that functional's energy. ν is 4 THz, the frequency in a sine-shaped well of the limiting hop's r²SCAN height, length and mass. That leaves out the entropy and the number of equivalent hops, which can add two or more decades, and an error of 0.1 eV is 0.75 decades at 400 °C.", "one pair's passages over the highest saddle": {"100 °C": {"r²SCAN": -19.8, "PBEsol": -19.6, "RPBE": -17.0, "optB86b-vdW": -18.5}, "400 °C": {"r²SCAN": -5.4, "PBEsol": -5.2, "RPBE": -3.8, "optB86b-vdW": -4.7}, "800 °C": {"r²SCAN": 1.3, "PBEsol": 1.4, "RPBE": 2.3, "optB86b-vdW": 1.8}}}, "the lowest form, in r²SCAN": {"form": "The guest is on a site of Al, 0.04 Å from its centre. Empty site: Al (5.1 Å from the guest).", "guest's nearest atoms' distances, Å": {"Rh": [2.63, 2.64, 2.64, 2.64, 2.66, 2.66, 2.66, 2.68], "Al": [3.0, 3.0, 3.0, 3.03, 3.03, 3.03]}, "guest's Bader charge, e": 1.69, "guest's Bader volume, Å³": 11.2, "guest's moment, μB": 0.0, "relaxation volume, Å³": 3.4, "atoms around the guest (x y z from it, Å)": "Rh 1.52 -1.52 1.52; Rh 1.51 1.55 1.51; Rh -1.55 -1.51 1.51; Rh 1.51 -1.51 -1.55; Rh -1.55 1.55 1.51; Rh -1.55 -1.51 -1.55; Rh 1.51 1.55 -1.55; Rh -1.54 1.55 -1.55; Al -0.01 0.01 3.00; Al 3.00 0.01 -0.01; Al -0.01 -3.00 -0.01; Al -0.02 3.03 -0.02; Al -3.03 0.02 -0.02; Al -0.02 0.02 -3.03"}, "the highest saddle, in r²SCAN": {"on a hop in which": "the guest moves 2.76 Å", "guest's nearest atoms' distances, Å": {"Rh": [2.43, 2.44, 2.44, 2.45]}, "guest's Bader charge, e": 1.7, "guest's Bader volume, Å³": 13.2, "guest's moment, μB": 0.0, "relaxation volume, Å³": 7.9, "atoms around the guest (x y z from it, Å)": "Rh 1.72 0.00 -1.72; Rh 1.70 0.00 1.75; Rh -1.76 0.00 -1.69; Rh -1.74 0.00 1.72; Al -0.03 1.47 -2.95; Al -0.03 -1.47 -2.95; Al 2.95 1.47 0.02; Al 2.95 -1.47 0.02; Al -0.03 1.47 2.99; Al -0.03 -1.47 2.99; Al -3.01 1.48 0.02; Al -3.01 -1.48 0.02"}, "path": {"about": "Energies here are r²SCAN's with the quicker settings, over form A, which is the lowest with the final ones. These hops can be repeated without end, and each round advances the guest by 2.11 Å along [1 1 0] on average.", "forms": {"A": {"energy, eV": 0.0, "form": "The guest is on a site of Al, 0.04 Å from its centre. Empty site: Al (5.1 Å from the guest)."}, "B": {"energy, eV": 0.01, "form": "The guest is on a site of Al, 0.11 Å from its centre. Empty site: Al (2.9 Å from the guest)."}, "C": {"energy, eV": 0.06, "form": "The guest is on a site of Al, 0.03 Å from its centre. Empty site: Al (4.2 Å from the guest)."}}, "hops": [{"from": "B", "to": "C", "in which": "an atom of Al moves 2.87 Å", "top, eV": 2.08}, {"from": "C", "to": "B", "in which": "an atom of Al moves 2.87 Å", "top, eV": 2.08}, {"from": "B", "to": "B", "in which": "the guest moves 2.76 Å", "top, eV": 2.37}]}, "run_times": ["r²SCAN relaxation of the perfect supercell, in our DFT code (108 atoms): 87 s on 16 vCPUs (AMD EPYC).", "r²SCAN single points at the full cutoff, on the fine mesh with a search for lower electronic states, and on the coarse mesh, in our DFT code, 7 runs (107 to 108 atoms): 42 to 65 s each on one H100.", "single points in PBEsol, RPBE, optB86b-vdW, in our DFT code, 4 runs (107 to 108 atoms): 9 to 23 s each on one H100.", "relaxations of a reference crystal or molecule in each functional, in our DFT code, 8 runs (1 to 2 atoms): 5 to 16 s each on 8 vCPUs (AMD EPYC).", "a search for forms and paths with the learned potential PET-OMat-S 1.0, which only proposes structures (107 atoms): 557 s on 8 vCPUs (AMD EPYC).", "a stretch of the search for the lowest path, which is many r²SCAN relaxations and elastic bands, in our DFT code (107 atoms): 45 s on one H100.", "a search for single sites' forms with the learned potential PET-OMat-S 1.0, which only proposes structures, 2 runs (107 to 108 atoms): 48 to 154 s each on 4 vCPUs (AMD EPYC, Intel Xeon).", "r²SCAN relaxations of one site, in our DFT code, 2 runs (107 to 108 atoms): 57 to 65 s each on 8 vCPUs (AMD EPYC, Intel Xeon 6975P-C)."]}